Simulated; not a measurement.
{"formula": "C12H12CoN10O2S2", "space_group": "P2_1/c", "property": "orbital make-up of the electronic states", "method": {"name": "r²SCAN+rVV10, with Löwdin's projections of the states", "program": "our DFT code", "known_error": "In our tests on 61 crystals, our DFT code and VASP agreed within 0.05 eV on a centre and 1 point on a share nine times in ten, but another choice of orbitals often changes a share by 10 to 60% of itself, and typically moves a centre by 0.1 eV, or by 0.3 for an early metal's d and 0.7 for a metal's p."}, "notes": ["Our DFT code projects the states on free atoms' orbitals, made orthogonal by Löwdin's method, and our own script averages over energy, so counts and shares are approximate.", "A shell's centre is the mean energy of the middle 80% of its filled states, over all its element's atoms, and its marks are the means around their 10% and 90% points. Its count includes its share of the bonds, so a formally empty shell has one too.", "What a shell has below the lowest energy that is counted, as in the 2s bands of N, O and F, is left out, so its count can be short.", "Energies are from the valence-band top, and states are counted down to −12 eV. A shell may have gaps between its marks, so its centre is a mean and needn't be a level. Weight in a distant band can pull a mark far out, and the centre too.", "The shares of the highest filled and the lowest empty state are means over any states that are degenerate with them. Those within 0.3 eV can differ, since a flatter band nearby can outweigh that state.", "The rest of the states lies in shells that aren't named, such as most elements' outer s, or in no orbital, as between the atoms. Most metals' empty p shells aren't projected on, so their neighbours' counts and shares take in part of that weight.", "The remaining notes are on the crystal's structure and ground state.", "Without a U, the gap in r²SCAN+rVV10 of a compound with moments on an open d shell can be several times too narrow.", "r²SCAN+rVV10 can choose the wrong magnetic order, or give one to a crystal that really has none."], "caution": "The crystal's structure or ground state is in some doubt; see the notes after the results.", "structure": {"cell": {"a": 8.336, "b": 12.449, "c": 9.557, "beta": 121.39}, "sites": [["Co", "2a", 0, 0, 0], ["C", "4e", 0.083, 0.1449, 0.7794], ["C", "4e", 0.1397, 0.5406, 0.8756], ["C", "4e", 0.1992, 0.6055, 0.1336], ["C", "4e", 0.3138, 0.6601, 0.5242], ["C", "4e", 0.3403, 0.5311, 0.2051], ["C", "4e", 0.3731, 0.037, 0.6051], ["O", "4e", 0.1957, 0.1214, 0.1356], ["N", "4e", 0.0228, 0.5644, 0.7175], ["N", "4e", 0.0437, 0.1746, 0.6314], ["N", "4e", 0.0988, 0.6079, 0.9682], ["N", "4e", 0.2138, 0.599, 0.5362], ["N", "4e", 0.2751, 0.033, 0.4426], ["H", "4e", 0.1402, 0.1928, 0.1234], ["H", "4e", 0.1963, 0.1815, 0.889], ["H", "4e", 0.1647, 0.6637, 0.1982], ["H", "4e", 0.2633, 0.1059, 0.253], ["H", "4e", 0.4281, 0.5267, 0.337], ["H", "4e", 0.4849, 0.0961, 0.661], ["S", "4e", 0.4508, 0.7439, 0.5062]], "relaxed_in": "r²SCAN+rVV10", "starting_structure": "a measured one from the Crystallography Open Database"}, "values": {"filled_shells": {"Co 3d": {"electrons_per_atom": 7.2, "centre_eV": -2.04, "lower_mark_eV": -5.6, "upper_mark_eV": -0.2}, "C 2p": {"electrons_per_atom": 2.3, "centre_eV": -6.24, "lower_mark_eV": -9.7, "upper_mark_eV": -2.9}, "O 2p": {"electrons_per_atom": 5.0, "centre_eV": -5.85, "lower_mark_eV": -9.2, "upper_mark_eV": -3.1}, "N 2p": {"electrons_per_atom": 3.1, "centre_eV": -5.27, "lower_mark_eV": -9.3, "upper_mark_eV": -2.1}, "H 1s": {"electrons_per_atom": 0.5, "centre_eV": -7.68, "lower_mark_eV": -9.6, "upper_mark_eV": -5.4}, "S 3p": {"electrons_per_atom": 4.4, "centre_eV": -2.45, "lower_mark_eV": -6.3, "upper_mark_eV": -0.9}}, "shares_within_0.3_eV_of_the_valence_band_top_percent": {"Co 3d": 77, "S 3p": 12, "N 2p": 5, "C 2p": 4, "O 2p": 1, "the rest": 1}, "shares_within_0.3_eV_of_the_conduction_band_bottom_percent": {"C 2p": 46, "Co 3d": 28, "N 2p": 21, "S 3p": 1, "O 2p": 1, "the rest": 3}, "shares_of_the_highest_filled_state_percent": {"Co 3d": 72, "S 3p": 15, "N 2p": 7, "C 2p": 4, "O 2p": 1, "the rest": 1}, "shares_of_the_lowest_empty_state_percent": {"C 2p": 62, "N 2p": 29, "Co 3d": 4, "the rest": 4}, "other_spins_edge_below_the_valence_band_top_eV": 0.68, "other_spins_edge_above_the_conduction_band_bottom_eV": 0.01, "top_and_bottom_have_opposite_spins": false}, "ground_state": {"method": "r²SCAN+rVV10", "program": "our DFT code", "energy_above_hull_meV_per_atom": 240, "magnetic_order": "ferromagnetic", "kind_of_order_is_decided_in_this_method": false}, "notes_on_the_results": {"notes": ["The remaining notes are on the crystal's structure and ground state.", "Its volume ends 6% smaller than in the measured structure from which it began. The calculation leaves out thermal and zero-point expansion.", "The magnetic order is undecided, since the lowest states are too close to rank with confidence. The spins lie 7.8 Å or more apart and hardly couple, so they would be paramagnetic at all but the lowest temperatures."]}, "run_times": {"this_property": ["Our DFT code, r²SCAN+rVV10 single point with density of states (78 atoms, 36 k-points, 280-point k-mesh for the density of states, spin-polarised): 12 min on 32 vCPUs (AMD EPYC)."]}}